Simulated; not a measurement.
{"formula": "CuMg2AlSe4", "space_group": "I-42m", "property": "lattice thermal conductivity", "of": {"temperature_K": 600}, "method": {"name": "the phonons' Boltzmann equation with three-phonon, four-phonon and isotope scattering, and wave-like tunnelling between branches, on forces from r²SCAN", "program": "The DFT code, phono3py 4.13 and FourPhonon 1.3, with our own scripts for the force constants", "known_error": "In our test of r²SCAN near 300 K on 7 crystals with such strongly damped phonons, it was typically a factor of 1.4 from the measured value, and mostly too low."}, "notes": ["The crystal is taken as perfectly ordered, and any mixing of its elements on one kind of site, as in a solid solution, would usually lower the conductivity, and greatly if their masses differ widely.", "The conductivity is a mean over directions, for the perfect lattice as it is at 0 K, whether or not that survives to this temperature.", "The force constants were fitted to the forces in 140 randomly displaced supercells, with Born charges found by perturbation theory with r²SCAN.", "The strongest bonds set the cubic forces' share, which says little of a loosely held atom.", "The carriers' medians are weighted by the heat that each mode carries, and that of the free path needn't be the product of the other two. These medians follow whichever modes still carry the heat, so more scattering can raise them.", "Branches are counted from the lowest at each wavevector.", "The phonons' mesh has 1,210 wavevectors, and a listed mode's share of the heat is that of all its equivalent wavevectors together. The modes nearest Γ also stand for the longer waves that the mesh misses, so their shares, and those of the lowest frequencies, depend on the mesh. The four-phonon rates are sampled at random, so the lifetime and share of a mode that is scattered mostly that way can be far off.", "Tunnelling between branches is in the conductivity, and is left out of the shares of the heat and of the medians.", "The grains' walls are taken to scatter every phonon. The values by axis within one grain have the bulk crystal's tunnelling.", "Wavevectors q are in the reciprocal axes of the conventional cell.", "The remaining notes are on the crystal's structure and ground state.", "r²SCAN puts Cu's and Ag's filled d levels too high, so such a compound's gap is typically 0.6 to 1.1 eV too narrow, and can close."], "caution": "Some of these results are doubtful; see the notes after them.", "structure": {"cell": {"a": 5.767, "c": 11.493}, "sites": [["Cu", "2a", 0, 0, 0], ["Mg", "4d", 0, 0.5, 0.25], ["Al", "2b", 0, 0, 0.5], ["Se", "8i", 0.2457, 0.2457, 0.3844]], "relaxed_in": "r²SCAN", "starting_structure": "a calculated one from the Alexandria database"}, "values": {"conductivity_W_per_m_K": 2.4, "conductivity_by_axis_W_per_m_K": {"a": 2.4, "b": 2.4, "c": 2.5}, "isotopically_pure_conductivity_W_per_m_K": 2.5, "conductivity_in_100_nm_grains_W_per_m_K": 1.6, "conductivity_by_axis_within_one_100_nm_grain_W_per_m_K": {"a": 1.7, "b": 1.7, "c": 1.6}, "frequency_below_which_heat_is_carried_in_100_nm_grains_cm-1": {"50%": 43, "90%": 114}, "percent_of_heat_by_the_lowest_three_branches_in_100_nm_grains": 73, "lattice_thermal_diffusivity_mm2_per_s": 1.4, "isochoric_heat_capacity_MJ_per_m3_K": 1.7, "heat_carriers": {"median_free_path_nm": 41, "median_speed_km_per_s": 2.2, "median_lifetime_ps": 17, "percent_of_heat_capacity_that_carries_half_the_heat": 0.74}, "frequency_below_which_heat_is_carried_cm-1": {"50%": 36, "90%": 100}, "percent_of_heat_by_frequency_cm-1": {"0 to 20": 19, "20 to 40": 40, "40 to 60": 23, "60 to 80": 3, "80 to 100": 5, "100 to 120": 4, "120 to 140": 2, "over 140": 4}, "percent_of_heat_by_branch": {"1": 38, "2": 30, "3": 15, "4": 1, "5": 2, "6": 1, "7 to 24": 14}, "modes_that_carry_the_most_heat": [{"branch": 1, "at": "q = (1/11, 0, 0)", "equivalent_wavevectors": 4, "frequency_cm-1": 14, "speed_km_per_s": 2.6, "lifetime_ps": 120, "percent_of_heat": 4.7}, {"branch": 3, "at": "q = (1/11, 0, 1/5)", "equivalent_wavevectors": 8, "frequency_cm-1": 37, "speed_km_per_s": 4.4, "lifetime_ps": 16, "percent_of_heat": 3.1}, {"branch": 1, "at": "q = (1/11, 0, 1/5)", "equivalent_wavevectors": 8, "frequency_cm-1": 15, "speed_km_per_s": 1.9, "lifetime_ps": 81, "percent_of_heat": 2.9}, {"branch": 2, "at": "q = (1/11, 0, 0)", "equivalent_wavevectors": 4, "frequency_cm-1": 14, "speed_km_per_s": 2.6, "lifetime_ps": 74, "percent_of_heat": 2.8}, {"branch": 2, "at": "q = (0, 0, 1/5)", "equivalent_wavevectors": 2, "frequency_cm-1": 15, "speed_km_per_s": 2.6, "lifetime_ps": 120, "percent_of_heat": 2.6}, {"branch": 1, "at": "q = (0, 0, 1/5)", "equivalent_wavevectors": 2, "frequency_cm-1": 15, "speed_km_per_s": 2.6, "lifetime_ps": 120, "percent_of_heat": 2.6}, {"branch": 3, "at": "q = (0, 0, 1/5)", "equivalent_wavevectors": 2, "frequency_cm-1": 26, "speed_km_per_s": 4.4, "lifetime_ps": 40, "percent_of_heat": 2.4}, {"branch": 3, "at": "q = (1/11, 0, 0)", "equivalent_wavevectors": 4, "frequency_cm-1": 23, "speed_km_per_s": 4.3, "lifetime_ps": 24, "percent_of_heat": 2.4}], "heat_capacity_weighted_anharmonic_linewidth_percent_of_frequency": 4.8, "that_linewidth_without_four_phonon_scattering_percent": 2.5, "cubic_forces_at_classical_thermal_displacements_percent_of_harmonic": 30, "four_phonon_percent_of_heat_carrying_phonons_scattering": 28, "tunnelling_percent_of_conductivity": 8}, "ground_state": {"method": "r²SCAN", "program": "dft", "energy_above_hull_meV_per_atom": 18, "magnetic_order": "none"}, "notes_on_the_results": {"notes": ["The conductivity would be 42% higher without four-phonon scattering, and 1% lower in the relaxation-time approximation.", "Our own correction for the longest sound waves, which phono3py's mesh samples poorly, gives 13% of the conductivity.", "Tunnelling isn't calculated again for the mean values without four-phonon scattering, with one isotope of each element and in grains, but is held at 0.19 W/(m K).", "By the fitted force constants, the lowest optical mode at Γ is 68 cm⁻¹, moving the atoms mostly perpendicular to c, with 50% of its kinetic energy on Se, 38% on Cu and 12% on Mg; and the lowest mode of the waves that double the cell, at the zone-boundary point q = (0, 0, 1), is 51 cm⁻¹, moving the atoms mostly perpendicular to c, with 53% of its kinetic energy on Se and 40% on Cu.", "At 600 K its phonons are strongly damped. Heat then also shifts their frequencies, which is left out, and can change the value by a third or more.", "A separate calculation of its harmonic spectrum, by frozen waves, found no imaginary mode at its own wavevectors."]}, "run_times": {"this_property": ["Drawing of randomly displaced supercells: 2 s on 4 vCPUs (AMD EPYC).", "r²SCAN single point, 80 runs: from 11 s (32 atoms, 12 k-points) to 26 s (40 atoms, 16 k-points) on 16 vCPUs (AMD EPYC), summing to 20 min.", "r²SCAN single point, 64 runs: from 18 s (24 atoms, 9 k-points) to 40 s (40 atoms, 6 k-points) on 4 vCPUs (AMD EPYC), summing to 31 min.", "r²SCAN DFPT permittivity and Born charges with their ground state (8 atoms, 75 k-points, further k-points of its own for the field's response): 65 s on 4 vCPUs (AMD EPYC).", "phono3py and FourPhonon, phonon Boltzmann transport with three-phonon scattering and randomly sampled four-phonon processes, after a fit of force constants to given forces (8 atoms, 1,210 three-phonon q-points): 2.5 min on 16 vCPUs (Intel Xeon).", "Together these used 8.2 vCPU-hours."]}}